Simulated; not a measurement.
{"material": "amorphous SiO₂/largely crystalline HfO₂ with an oxide layer of Ca", "family": "dipole layers between amorphous silica and largely crystalline hafnia", "design": {"dopant": "Ca", "codopant": null, "share": 50}, "added_cations_1e14_per_cm2": {"Ca": 7.26}, "method": "Learned potentials made this structure. NEP89 quenched the two films, and PET-MAD relaxed them, and then, with every mass set to 25 u, melted the middle of the stack at 5000 K, held it at 3200 K for 4.5 ps, cooled it to 1400 K in 9 ps and then to 100 K, and relaxed it. r²SCAN at 500 eV (PAW, Γ point, dipole correction) then relaxed it for up to 12 steps, towards 0.12 eV/Å. Atoms tagged 0 stayed where the potentials put them, and those tagged 2 moved as one body. The undoped stacks' and crystalline oxides' values were calculated beforehand in the DFT code, with the same PAW files. A threshold shift is the vacuum step of a blank, which is the same stack with a layer of HfO₂, less this stack's.", "check_against_measurements": "This method missed its check: for six elements, differences between mean shifts were 0.32 V off, where 0.25 was allowed and predicting no change gives 0.44. That supports a large change's direction, and not its size. The other quantities are unchecked. No measured shift was compared for Ca.", "limits": "There is no silicon channel, gate metal or fixed charge, and the layer was put at the interface by hand. The potentials have no explicit long-range electrostatics. PET-MAD's energies favour large dipoles more than r²SCAN's do, so it probably exaggerates differences between layers. The slab's free faces can set its gap. The melt's height is fixed by an assumed volume for each oxide, which the added thickness mostly repeats.", "note": "This is one small glass. Its step scatters from glass to glass by 0.6 to 1.2 V, depending on the layer, so only the mean of many is a prediction. A state's shares are as the DFT code divides it among the atoms, and another division would give other shares.", "zero_of_the_shifts": "The blank only adds HfO₂ to HfO₂, which should shift nothing, yet its vacuum step lies 0.26 ± 0.05 V from that of the stack with no layer, for an unknown cause. So the zero of these shifts is unsure by about that much, and those from the blank were mostly more negative than the measured ones.", "threshold_shift_of_all_cells_V": {"mean": -0.842, "standard_error": 0.079, "cells": 128, "mean_from_the_stack_with_no_layer": -0.578}, "r2SCAN": {"vacuum_step_hafnia_less_silica_eV": -1.24, "slab_gap_eV": 4.398, "highest_filled_state_shares": {"O": 0.94, "Si": 0.03, "Hf": 0.01, "Ca": 0.02}, "lowest_empty_state_shares": {"O": 0.39, "Si": 0.0, "Hf": 0.61, "Ca": 0.0}, "threshold_shift_V": -0.319, "largest_force_left_eV_per_angstrom": 0.054, "dopants": {"Ca": {"effective_coordination_number": 4.99, "oxygen_bond_angstrom": 2.347, "share_of_its_oxygens_on_Si": 0.52, "share_of_its_oxygens_on_Hf": 0.64}}, "Si_O_Si_bridges": 42, "oxygens_on_one_Si": 13, "O_O_bonds": 0}, "structure_from_the_learned_potentials": {"cell_angstrom": [10.5, 10.5, 28.0], "elements": "O O Si O O O O Si Si O O Si O O O Si O O Si Si Si O O Si O O O Si O O Si Si O O O O O Si Si O O O Si Si O O Si O O Si O O O O O O O O O Si O Si Si O O O O Si Si O O Si O Hf O Hf O Hf Hf O O Hf Hf O O O O Hf O O O O O O O Hf O Hf O Hf O Hf O O Hf O O Hf O O O Hf O Hf O O O O O Hf O O O Hf O O O O Hf Hf O Hf Hf Hf O O O Hf O O O O O Hf O Ca O O Ca Ca O Ca Ca O Ca O O Ca O Ca", "tags": "0111010001010011100100100000110011000100101011101110101000011010111101111122111211212222112221121111121221112222222211111211121212211212222112221111111111111111", "positions_angstrom": [[2.293, 9.936, 7.058], [7.499, 10.362, 10.164], [2.402, 6.429, 11.976], [9.87, 4.883, 11.412], [10.026, 10.475, 7.263], [7.2, 8.675, 12.212], [7.614, 9.796, 5.955], [3.198, 8.731, 6.464], [0.568, 2.601, 8.531], [3.214, 9.768, 13.388], [9.346, 1.275, 5.166], [2.029, 0.153, 12.729], [1.461, 1.271, 8.539], [9.196, 4.045, 5.298], [4.039, 1.501, 14.951], [6.879, 6.068, 9.582], [7.449, 7.624, 9.706], [6.15, 9.936, 8.11], [1.002, 10.329, 7.958], [5.446, 1.485, 14.212], [3.392, 6.002, 7.34], [3.493, 7.612, 7.617], [6.553, 2.594, 14.751], [0.441, 7.893, 5.664], [5.853, 1.203, 6.148], [0.282, 7.858, 7.305], [1.754, 5.787, 7.407], [6.083, 5.442, 6.606], [6.031, 5.687, 10.872], [4.972, 0.597, 10.418], [0.398, 6.431, 8.116], [9.341, 2.633, 6.087], [5.174, 2.011, 12.623], [3.978, 3.129, 10.466], [2.081, 8.043, 5.392], [0.166, 2.857, 6.989], [4.703, 9.292, 5.982], [3.068, 4.244, 9.673], [6.062, 10.117, 6.494], [10.09, 9.16, 5.082], [2.741, 1.255, 11.75], [6.029, 2.026, 8.609], [10.488, 4.726, 12.9], [9.2, 10.286, 5.858], [0.917, 9.422, 9.327], [1.634, 3.671, 9.164], [0.49, 8.304, 10.405], [9.614, 5.577, 7.52], [8.041, 3.074, 11.513], [4.206, 1.752, 11.296], [9.812, 2.776, 9.617], [6.267, 6.156, 8.049], [3.635, 6.741, 12.948], [4.55, 5.86, 6.139], [0.668, 10.15, 12.081], [10.116, 6.56, 5.152], [7.469, 5.895, 5.832], [5.995, 3.833, 6.61], [8.076, 2.392, 7.067], [6.199, 0.516, 9.334], [1.644, 7.803, 11.458], [9.087, 5.544, 5.943], [8.899, 3.936, 10.462], [3.85, 4.76, 8.31], [9.47, 8.642, 10.995], [9.516, 5.149, 14.14], [2.749, 5.452, 10.718], [7.817, 8.795, 10.735], [6.465, 2.39, 7.092], [8.087, 4.924, 9.497], [0.302, 6.839, 9.637], [8.444, 5.922, 15.17], [6.408, 5.086, 19.056], [8.306, 0.686, 18.707], [4.624, 0.606, 20.908], [8.116, 1.867, 22.487], [4.219, 5.064, 16.994], [2.986, 3.396, 17.434], [1.22, 0.626, 18.621], [6.362, 3.018, 22.916], [2.705, 1.944, 19.017], [8.088, 1.278, 15.389], [9.862, 4.453, 21.385], [1.503, 0.814, 14.178], [4.623, 5.855, 20.903], [9.869, 0.577, 22.861], [1.113, 0.611, 20.904], [4.618, 7.115, 22.484], [8.308, 10.356, 16.808], [4.192, 10.294, 17.172], [9.872, 8.268, 22.914], [8.119, 8.583, 21.101], [4.621, 8.582, 21.096], [6.39, 10.466, 19.052], [9.721, 2.586, 15.699], [4.617, 1.867, 22.487], [4.841, 2.529, 17.726], [4.522, 5.952, 18.796], [10.088, 1.883, 18.672], [9.607, 3.483, 17.591], [9.887, 9.949, 19.172], [1.114, 1.868, 22.486], [6.96, 5.532, 14.677], [1.113, 3.335, 21.094], [1.115, 7.118, 22.481], [2.914, 4.577, 19.208], [1.43, 9.75, 17.04], [1.117, 2.615, 14.985], [6.373, 0.577, 22.859], [4.616, 3.329, 21.092], [2.865, 5.826, 22.846], [9.869, 9.705, 21.388], [8.112, 5.861, 20.904], [2.864, 4.448, 21.382], [8.113, 3.334, 21.096], [1.108, 5.858, 20.901], [2.851, 9.876, 19.282], [0.983, 4.228, 17.439], [7.813, 2.361, 17.503], [1.15, 5.921, 18.717], [2.773, 7.085, 19.243], [2.866, 8.265, 22.912], [1.583, 6.981, 17.014], [4.485, 0.907, 18.799], [9.677, 4.611, 19.265], [6.367, 5.826, 22.86], [2.496, 3.916, 15.343], [6.366, 8.267, 22.918], [2.924, 10.399, 15.512], [6.372, 9.701, 21.39], [8.124, 0.61, 20.906], [2.966, 8.41, 17.723], [8.222, 6.211, 18.798], [6.365, 4.452, 21.387], [8.546, 5.232, 16.77], [9.864, 3.019, 22.914], [2.866, 0.576, 22.854], [8.118, 7.115, 22.488], [2.865, 3.017, 22.912], [7.687, 7.799, 17.932], [10.051, 7.078, 18.876], [1.118, 8.585, 21.09], [9.863, 5.827, 22.856], [2.869, 9.701, 21.387], [1.863, 1.67, 16.679], [6.462, 4.36, 12.623], [8.906, 7.477, 15.186], [6.243, 0.098, 14.588], [6.24, 9.095, 16.922], [6.256, 4.009, 16.648], [1.297, 5.711, 13.002], [9.84, 8.484, 17.174], [9.652, 1.428, 11.919], [4.861, 7.67, 17.921], [2.821, 6.18, 15.19], [8.969, 0.545, 13.855], [0.405, 3.171, 13.109], [5.062, 8.476, 13.187], [3.484, 8.439, 15.628], [9.211, 8.889, 13.393]]}, "structure_after_r2SCAN": {"cell_angstrom": [10.5, 10.5, 28.0], "elements": "O O Si O O O O Si Si O O Si O O O Si O O Si Si Si O O Si O O O Si O O Si Si O O O O O Si Si O O O Si Si O O Si O O Si O O O O O O O O O Si O Si Si O O O O Si Si O O Si O Hf O Hf O Hf Hf O O Hf Hf O O O O Hf O O O O O O O Hf O Hf O Hf O Hf O O Hf O O Hf O O O Hf O Hf O O O O O Hf O O O Hf O O O O Hf Hf O Hf Hf Hf O O O Hf O O O O O Hf O Ca O O Ca Ca O Ca Ca O Ca O O Ca O Ca", "tags": "0111010001010011100100100000110011000100101011101110101000011010111101111122111211212222112221121111121221112222222211111211121212211212222112221111111111111111", "positions_angstrom": [[2.293, 9.936, 7.058], [7.496, 10.382, 10.149], [2.341, 6.304, 11.897], [9.759, 4.863, 11.227], [10.026, 10.475, 7.263], [7.112, 8.599, 12.094], [7.614, 9.796, 5.955], [3.198, 8.731, 6.464], [0.568, 2.601, 8.531], [3.265, 9.652, 13.028], [9.346, 1.275, 5.166], [2.04, -0.019, 12.397], [1.461, 1.271, 8.539], [9.196, 4.045, 5.298], [3.95, 1.367, 14.68], [6.873, 6.063, 9.554], [7.461, 7.609, 9.602], [6.15, 9.936, 8.11], [1.002, 10.329, 7.958], [5.381, 1.383, 13.994], [3.392, 6.002, 7.34], [3.493, 7.612, 7.617], [6.486, 2.509, 14.488], [0.441, 7.893, 5.664], [5.853, 1.203, 6.148], [0.282, 7.858, 7.305], [1.754, 5.787, 7.407], [6.083, 5.442, 6.606], [6.03, 5.746, 10.86], [4.896, 0.504, 10.289], [0.398, 6.431, 8.116], [9.341, 2.633, 6.087], [5.116, 1.928, 12.43], [3.975, 3.083, 10.354], [2.081, 8.043, 5.392], [0.166, 2.857, 6.989], [4.703, 9.292, 5.982], [3.051, 4.204, 9.614], [6.062, 10.117, 6.494], [10.09, 9.16, 5.082], [2.651, 1.204, 11.514], [6.029, 2.026, 8.609], [10.393, 4.598, 12.684], [9.2, 10.286, 5.858], [0.947, 9.396, 9.262], [1.598, 3.677, 9.15], [0.524, 8.414, 10.475], [9.614, 5.577, 7.52], [7.957, 2.974, 11.374], [4.14, 1.677, 11.131], [9.763, 2.718, 9.546], [6.267, 6.156, 8.049], [3.6, 6.492, 12.86], [4.55, 5.86, 6.139], [0.73, 9.897, 11.681], [10.116, 6.56, 5.152], [7.469, 5.895, 5.832], [5.995, 3.833, 6.61], [8.076, 2.392, 7.067], [6.19, 0.516, 9.307], [1.678, 7.713, 11.444], [9.087, 5.544, 5.943], [8.804, 3.865, 10.345], [3.85, 4.76, 8.31], [9.403, 8.642, 10.936], [9.376, 4.964, 13.896], [2.735, 5.402, 10.628], [7.779, 8.768, 10.649], [6.465, 2.39, 7.092], [7.969, 4.83, 9.384], [0.303, 6.912, 9.625], [8.334, 5.774, 14.901], [6.338, 4.933, 18.678], [8.258, 0.544, 18.336], [4.566, 0.473, 20.52], [8.057, 1.735, 22.099], [4.138, 4.892, 16.624], [2.917, 3.215, 17.055], [1.158, 0.481, 18.244], [6.304, 2.886, 22.528], [2.65, 1.793, 18.634], [8.033, 1.164, 15.077], [9.804, 4.321, 20.996], [1.415, 0.573, 13.814], [4.565, 5.723, 20.514], [9.81, 0.444, 22.473], [1.054, 0.478, 20.515], [4.56, 6.982, 22.096], [8.289, 10.21, 16.444], [4.139, 10.126, 16.81], [9.813, 8.136, 22.526], [8.061, 8.451, 20.713], [4.562, 8.45, 20.707], [6.335, 10.322, 18.664], [9.676, 2.449, 15.353], [4.558, 1.735, 22.099], [4.787, 2.361, 17.349], [4.454, 5.796, 18.418], [10.037, 1.739, 18.303], [9.568, 3.338, 17.234], [9.84, 9.806, 18.791], [1.055, 1.736, 22.098], [6.829, 5.463, 14.432], [1.054, 3.202, 20.706], [1.057, 6.986, 22.093], [2.85, 4.424, 18.826], [1.376, 9.588, 16.657], [1.051, 2.404, 14.607], [6.314, 0.445, 22.47], [4.557, 3.197, 20.704], [2.807, 5.693, 22.458], [9.81, 9.573, 20.999], [8.053, 5.728, 20.516], [2.806, 4.316, 20.994], [8.055, 3.202, 20.708], [1.049, 5.726, 20.513], [2.789, 9.734, 18.898], [0.932, 4.099, 17.052], [7.765, 2.211, 17.155], [1.086, 5.766, 18.348], [2.721, 6.935, 18.878], [2.808, 8.133, 22.524], [1.505, 6.85, 16.67], [4.43, 0.753, 18.422], [9.635, 4.47, 18.894], [6.308, 5.693, 22.472], [2.425, 3.701, 14.965], [6.308, 8.135, 22.529], [2.872, 10.217, 15.171], [6.313, 9.568, 21.002], [8.066, 0.478, 20.517], [2.911, 8.252, 17.369], [8.161, 6.074, 18.436], [6.306, 4.32, 20.998], [8.453, 5.07, 16.461], [9.805, 2.887, 22.526], [2.808, 0.444, 22.466], [8.059, 6.983, 22.1], [2.806, 2.885, 22.524], [7.619, 7.665, 17.6], [9.989, 6.926, 18.516], [1.06, 8.453, 20.702], [9.804, 5.694, 22.468], [2.811, 9.569, 20.999], [1.755, 1.498, 16.328], [6.337, 4.242, 12.481], [8.825, 7.311, 14.939], [6.203, 0.019, 14.374], [6.195, 8.953, 16.573], [6.204, 3.879, 16.378], [1.198, 5.571, 12.857], [9.805, 8.343, 16.848], [9.467, 1.221, 11.563], [4.801, 7.497, 17.518], [2.761, 5.958, 14.945], [8.935, 0.423, 13.552], [0.304, 3.032, 12.782], [5.006, 8.202, 12.963], [3.424, 8.277, 15.264], [9.076, 8.742, 13.267]]}, "run_times": ["melt and quench of 2 cells with the learned potential PET-MAD, 64 runs (160 atoms): 2,224 to 5,007 s each on 4 vCPUs (AMD EPYC, Intel Xeon).", "r²SCAN relaxation, 128 runs (160 atoms): 94 to 841 s each on 16 vCPUs (AMD EPYC, Intel Xeon).", "HSE06 single point, 4 runs (160 atoms): 440 to 697 s each on 16 vCPUs (AMD EPYC, Intel Xeon)."]}